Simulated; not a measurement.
{"formula": "Mg3In2Sn3", "space_group": "C2", "property": "band gap", "method": {"name": "HSE06, without phonons or spin–orbit coupling", "program": "dft", "known_error": "In our tests HSE06 closed several narrow gaps, of up to 0.3 eV, and an optical one of 0.75 eV. A zero can also be false where the real crystal has a lower symmetry."}, "notes": ["The remaining notes are on the crystal's structure and ground state.", "r²SCAN puts grey tin, the reference for Sn, about 0.1 eV per atom too far below white tin, the metal (against the real difference in Mehl et al., arXiv:2010.07168). So a metal's formation energy can be about 0.1 eV too high for each Sn atom, as our fit to measured intermetallics also finds, with a wide scatter. That changes its energy above the hull only where elemental Sn is a competing phase."], "values": {"band_gap_eV": 0.0, "band_gap_with_spin_orbit_eV": null}, "structure": {"cell": {"a": 7.181, "b": 9.631, "c": 5.825, "beta": 96.78}, "sites": [["Mg", "2a", 0, 0, 0], ["Mg", "4c", 0.1726, 0.3009, 0.199], ["In", "4c", 0.2345, 0.1981, 0.7074], ["Sn", "2b", 0, 0.9217, 0.5], ["Sn", "4c", 0.1071, 0.5291, 0.7718]], "relaxed_in": "r²SCAN", "starting_structure": "a calculated one from the Alexandria database"}, "ground_state": {"method": "r²SCAN", "program": "dft", "energy_above_hull_meV_per_atom": 149, "band_gap_eV": 0.0, "band_gap_with_spin_orbit_eV": 0.0, "magnetic_order": "none"}, "notes_on_the_results": {"notes": ["HSE06 with spin–orbit coupling wasn't run, since so plain a metal would have no gap with it either.", "The remaining notes are on the crystal's structure and ground state.", "Another structure of this formula, one from Alexandria in space group Immm, lies 52 meV per atom below the crystal."]}, "run_times": {"this_property": ["HSE06 single point with band energies (8 atoms, 80 k-points, bands at 10 k-points): 19 s on 16 vCPUs (AMD EPYC)."]}}